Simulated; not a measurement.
{"formula": "C20H18N4O4", "space_group": "P-1", "property": "electric field gradients and quadrupole couplings", "method": {"name": "r²SCAN+rVV10", "program": "dft", "known_error": "In our tests on 74 crystals, 83 quadrupole couplings of various elements lay typically 10% from the measured ones, and within 25% four times in five, though small ones can be far off."}, "notes": ["The gradients are for atoms at rest. Vzz is the tensor's principal value of largest size. A coupling is the size of eQVzz/h, for the isotope's tabulated quadrupole moment Q (Stone, IAEA, INDC(NDS)-0833, 2021). A site's number counts its element's sites in the structure's order.", "Our tests had no ²H, and no ¹⁴N in a molecule. Where water or a CH₃, NH₃ or NH₄ group turns, a measured coupling is an average, and can be far smaller.", "The remaining notes are on the crystal's structure and ground state.", "In a crystal of molecules, the gap in r²SCAN+rVV10 was typically 35 to 45% narrower than by G₀W₀ in our tests."], "caution": "Some of these results are doubtful; see the notes after them.", "structure": {"cell": {"a": 6.561, "b": 8.47, "c": 8.544, "alpha": 67.27, "beta": 69.98, "gamma": 86.25}, "sites": [["C", "2i", -0.0013, 0.1025, 0.237], ["C", "2i", 0.0766, 0.529, 0.5289], ["C", "2i", 0.2261, 0.9014, 0.1544], ["C", "2i", 0.2374, 0.5657, 0.694], ["C", "2i", 0.2989, 0.5676, 0.8345], ["C", "2i", 0.3222, 0.7306, 0.2164], ["C", "2i", 0.3615, 0.6669, 0.5131], ["C", "2i", 0.3941, 0.2315, 0.3929], ["C", "2i", 0.4843, 0.6694, 0.7879], ["C", "2i", 0.4534, 0.2296, 0.5347], ["H", "2i", 0.103, 0.8872, 0.6374], ["H", "2i", 0.0973, 0.8989, 0.844], ["H", "2i", 0.1246, 0.2083, 0.1596], ["H", "2i", 0.202, 0.4953, 0.9747], ["H", "2i", 0.2739, 0.6519, 0.1584], ["H", "2i", 0.2504, 0.1542, 0.4225], ["H", "2i", 0.3609, 0.1514, 0.6741], ["H", "2i", 0.4989, 0.7558, 0.1606], ["H", "2i", 0.4637, 0.3258, 0.1066], ["O", "2i", 0.0976, 0.9417, 0.2901], ["O", "2i", 0.2654, 0.9905, 0.996], ["N", "2i", 0.0619, 0.4813, 0.6996], ["N", "2i", 0.2569, 0.6403, 0.4097]], "relaxed_in": "r²SCAN+rVV10", "starting_structure": "a measured one from the Crystallography Open Database"}, "values": {"sites": {"C1": {"Vzz_1e21_V_per_m2": 5.21, "asymmetry": 0.12}, "C2": {"Vzz_1e21_V_per_m2": -1.84, "asymmetry": 0.21}, "C3": {"Vzz_1e21_V_per_m2": 3.51, "asymmetry": 0.98}, "C4": {"Vzz_1e21_V_per_m2": -2.04, "asymmetry": 0.6}, "C5": {"Vzz_1e21_V_per_m2": 2.43, "asymmetry": 0.24}, "C6": {"Vzz_1e21_V_per_m2": 3.4, "asymmetry": 0.53}, "C7": {"Vzz_1e21_V_per_m2": -2.73, "asymmetry": 0.04}, "C8": {"Vzz_1e21_V_per_m2": 2.73, "asymmetry": 0.04}, "C9": {"Vzz_1e21_V_per_m2": 2.5, "asymmetry": 0.12}, "C10": {"Vzz_1e21_V_per_m2": 2.3, "asymmetry": 0.36}, "H1": {"Vzz_1e21_V_per_m2": 2.77, "asymmetry": 0.1, "isotope": "2H", "quadrupole_coupling_size_MHz": 0.192, "highest_NQR_line_MHz": 0.148}, "H2": {"Vzz_1e21_V_per_m2": 2.68, "asymmetry": 0.09, "isotope": "2H", "quadrupole_coupling_size_MHz": 0.185, "highest_NQR_line_MHz": 0.143}, "H3": {"Vzz_1e21_V_per_m2": 2.79, "asymmetry": 0.1, "isotope": "2H", "quadrupole_coupling_size_MHz": 0.193, "highest_NQR_line_MHz": 0.15}, "H4": {"Vzz_1e21_V_per_m2": 2.87, "asymmetry": 0.06, "isotope": "2H", "quadrupole_coupling_size_MHz": 0.198, "highest_NQR_line_MHz": 0.152}, "H5": {"Vzz_1e21_V_per_m2": 2.68, "asymmetry": 0.09, "isotope": "2H", "quadrupole_coupling_size_MHz": 0.185, "highest_NQR_line_MHz": 0.143}, "H6": {"Vzz_1e21_V_per_m2": 2.93, "asymmetry": 0.08, "isotope": "2H", "quadrupole_coupling_size_MHz": 0.203, "highest_NQR_line_MHz": 0.156}, "H7": {"Vzz_1e21_V_per_m2": 2.82, "asymmetry": 0.09, "isotope": "2H", "quadrupole_coupling_size_MHz": 0.195, "highest_NQR_line_MHz": 0.15}, "H8": {"Vzz_1e21_V_per_m2": 2.63, "asymmetry": 0.09, "isotope": "2H", "quadrupole_coupling_size_MHz": 0.182, "highest_NQR_line_MHz": 0.14}, "H9": {"Vzz_1e21_V_per_m2": 2.93, "asymmetry": 0.08, "isotope": "2H", "quadrupole_coupling_size_MHz": 0.203, "highest_NQR_line_MHz": 0.156}, "O1": {"Vzz_1e21_V_per_m2": 15.2, "asymmetry": 0.32, "isotope": "17O", "quadrupole_coupling_size_MHz": 9.41, "highest_NQR_line_MHz": 2.77}, "O2": {"Vzz_1e21_V_per_m2": -14.2, "asymmetry": 0.06, "isotope": "17O", "quadrupole_coupling_size_MHz": 8.76, "highest_NQR_line_MHz": 2.63}, "N1": {"Vzz_1e21_V_per_m2": -7.52, "asymmetry": 0.23, "Vzz_axis": "at 53° to its shortest bond (to C)", "isotope": "14N", "quadrupole_coupling_size_MHz": 3.72, "highest_NQR_line_MHz": 3.0}, "N2": {"Vzz_1e21_V_per_m2": -7.23, "asymmetry": 0.12, "Vzz_axis": "at 87° to its shortest bond (to C)", "isotope": "14N", "quadrupole_coupling_size_MHz": 3.57, "highest_NQR_line_MHz": 2.79}}}, "ground_state": {"method": "r²SCAN+rVV10", "program": "dft", "energy_above_hull_meV_per_atom": 208, "magnetic_order": "none"}, "notes_on_the_results": {"notes": ["By Löwdin's projections, N1's p orbital along the axis of Vzz holds 1.57 electrons, and the two across it 1.18 each on average; N2's p orbital along the axis of Vzz holds 1.52 electrons, and the two across it 1.18 each on average. These counts move charge from anions to cations, so they compare only between sites with like neighbours, and to about 0.03 electron. In our tests such counts followed large changes of a gradient, but not always those of about 10%.", "Where the asymmetry is near 1, Vzz's sign and axis say little.", "The remaining notes are on the crystal's structure and ground state.", "Its volume ends 6% smaller than in the measured structure from which it began. The calculation leaves out thermal and zero-point expansion."]}, "run_times": {"this_property": ["r²SCAN+rVV10 single point with electric field gradients (46 atoms, 120 k-points): 20 s on 16 vCPUs (AMD EPYC).", "r²SCAN+rVV10 single point (46 atoms, 120 k-points): 28 s on 16 vCPUs (AMD EPYC).", "Together these used 13 vCPU-minutes."]}}